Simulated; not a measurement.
{"formula": "BaMg2Sb2", "space_group": "I4/mmm", "property": "lattice thermal conductivity", "of": {"temperature_K": 300}, "method": {"name": "the phonons' Boltzmann equation with three-phonon, four-phonon and isotope scattering, and wave-like tunnelling between branches, on forces from r²SCAN+rVV10", "program": "The DFT code, phono3py 4.13 and FourPhonon 1.3, with our own scripts for the force constants", "known_error": "In our test of r²SCAN near 300 K on 44 crystals that are bonded in three dimensions, it lay typically 13% above single crystals' measured values and 50% above polycrystals', and one in ten was off by a factor of 2."}, "notes": ["The crystal is taken as perfectly ordered, and any mixing of its elements on one kind of site, as in a solid solution, would usually lower the conductivity, and greatly if their masses differ widely.", "The conductivity is a mean over directions, for the perfect lattice as it is at 0 K, whether or not that survives to this temperature.", "The force constants were fitted to the forces in 102 randomly displaced supercells, with Born charges found by perturbation theory with r²SCAN.", "The strongest bonds set the cubic forces' share, which says little of a loosely held atom.", "The carriers' medians are weighted by the heat that each mode carries, and that of the free path needn't be the product of the other two. These medians follow whichever modes still carry the heat, so more scattering can raise them.", "The carriers' speed along a direction is only its part that way, and the figures that name no direction are of the mean.", "Branches are counted from the lowest at each wavevector.", "The phonons' mesh has 2,890 wavevectors, and a listed mode's share of the heat is that of all its equivalent wavevectors together. The modes nearest Γ also stand for the longer waves that the mesh misses, so their shares, and those of the lowest frequencies, depend on the mesh. The four-phonon rates are sampled at random, so the lifetime and share of a mode that is scattered mostly that way can be far off.", "Tunnelling between branches is in the conductivity, and is left out of the shares of the heat and of the medians.", "Wavevectors q are in the reciprocal axes of the conventional cell.", "The values leave out spin–orbit coupling.", "The remaining notes are on the crystal's structure and ground state.", "Without spin–orbit coupling, a narrow gap in r²SCAN+rVV10 of a compound of Sb, Te, Hg or Tl can be too wide as well as too narrow."], "caution": "Some of these results are doubtful; see the notes after them.", "values": {"conductivity_W_per_m_K": 2.3, "conductivity_by_axis_W_per_m_K": {"a": 2.8, "b": 2.8, "c": 1.3}, "isotopically_pure_conductivity_W_per_m_K": 2.4, "conductivity_in_100_nm_grains_W_per_m_K": 1.8, "conductivity_by_axis_within_one_100_nm_grain_W_per_m_K": {"a": 2.2, "b": 2.2, "c": 0.9}, "frequency_below_which_heat_is_carried_in_100_nm_grains_cm-1": {"50%": 66, "90%": 251}, "percent_of_heat_by_the_lowest_three_branches_in_100_nm_grains": 43, "lattice_thermal_diffusivity_mm2_per_s": 1.8, "isochoric_heat_capacity_MJ_per_m3_K": 1.29, "heat_carriers": {"median_free_path_nm": 7.1, "median_speed_km_per_s": 1.9, "median_lifetime_ps": 5.0, "percent_of_heat_capacity_that_carries_half_the_heat": 4.8}, "heat_carriers_along_the_best_direction": {"median_speed_km_per_s": 1.4, "median_lifetime_ps": 4.0, "percent_of_heat_capacity_that_carries_half_the_heat": 4.1}, "heat_carriers_along_the_worst_direction": {"median_speed_km_per_s": 1.5, "median_lifetime_ps": 11, "percent_of_heat_capacity_that_carries_half_the_heat": 0.35}, "frequency_below_which_heat_is_carried_cm-1": {"50%": 52, "90%": 245}, "percent_of_heat_by_frequency_cm-1": {"0 to 50": 47, "50 to 100": 25, "100 to 150": 2, "150 to 200": 3, "200 to 250": 16, "250 to 300": 8}, "percent_of_heat_by_branch": {"1": 8, "2": 24, "3": 23, "4": 4, "5": 5, "6": 5, "7 to 15": 31}, "modes_that_carry_the_most_heat": [{"branch": 3, "at": "q = (1/17, 0, 0)", "equivalent_wavevectors": 4, "frequency_cm-1": 18, "speed_km_per_s": 4.1, "lifetime_ps": 99, "percent_of_heat": 5.3}, {"branch": 2, "at": "q = (1/17, 0, 1/5)", "equivalent_wavevectors": 8, "frequency_cm-1": 14, "speed_km_per_s": 2.2, "lifetime_ps": 150, "percent_of_heat": 4.2}, {"branch": 3, "at": "q = (0, 0, 1/5)", "equivalent_wavevectors": 2, "frequency_cm-1": 17, "speed_km_per_s": 3.6, "lifetime_ps": 120, "percent_of_heat": 2.7}, {"branch": 2, "at": "q = (1/17, 1/17, 0)", "equivalent_wavevectors": 4, "frequency_cm-1": 17, "speed_km_per_s": 2.6, "lifetime_ps": 120, "percent_of_heat": 2.2}, {"branch": 3, "at": "q = (2/17, 0, 0)", "equivalent_wavevectors": 4, "frequency_cm-1": 35, "speed_km_per_s": 3.8, "lifetime_ps": 34, "percent_of_heat": 1.1}, {"branch": 3, "at": "q = (1/17, 1/17, 0)", "equivalent_wavevectors": 4, "frequency_cm-1": 23, "speed_km_per_s": 3.6, "lifetime_ps": 28, "percent_of_heat": 1.0}, {"branch": 3, "at": "q = (2/17, 1/17, 1/5)", "equivalent_wavevectors": 16, "frequency_cm-1": 38, "speed_km_per_s": 3.4, "lifetime_ps": 10, "percent_of_heat": 1.0}, {"branch": 3, "at": "q = (2/17, 0, 1/5)", "equivalent_wavevectors": 8, "frequency_cm-1": 37, "speed_km_per_s": 3.6, "lifetime_ps": 17, "percent_of_heat": 1.0}], "heat_capacity_weighted_anharmonic_linewidth_percent_of_frequency": 2.1, "cubic_forces_at_classical_thermal_displacements_percent_of_harmonic": 20, "four_phonon_percent_of_heat_carrying_phonons_scattering": 16, "tunnelling_percent_of_conductivity": 3}, "structure": {"cell": {"a": 4.55, "c": 14.722}, "sites": [["Ba", "2a", 0, 0, 0], ["Mg", "4d", 0, 0.5, 0.25], ["Sb", "4e", 0, 0, 0.3685]], "relaxed_in": "r²SCAN+rVV10", "starting_structure": "a calculated one from the Open Quantum Materials Database"}, "ground_state": {"method": "r²SCAN+rVV10", "program": "dft", "energy_above_hull_meV_per_atom": 37, "magnetic_order": "none"}, "notes_on_the_results": {"notes": ["The conductivity would be 22% higher without four-phonon scattering, and 3% lower in the relaxation-time approximation.", "Our own correction for the longest sound waves, which phono3py's mesh samples poorly, gives 7% of the conductivity.", "The grains' walls are taken to scatter every phonon. The conductivity in grains includes 0.08 W/(m K) of tunnelling, which was calculated again with the walls' scattering added to the modes' widths. The values by axis within one grain include tunnelling.", "Tunnelling isn't calculated again for the mean values without four-phonon scattering and with one isotope of each element, but is held at 0.08 W/(m K).", "By the fitted force constants, the lowest optical mode at Γ is 55 cm⁻¹, moving the atoms mostly perpendicular to c, with 68% of its kinetic energy on Ba and 26% on Sb; and the lowest mode of the waves that double the cell, at the zone-boundary point q = (0, 0, 1), is 28 cm⁻¹, moving the atoms mostly perpendicular to c, with 83% of its kinetic energy on Sb and 17% on Mg. Under 40 cm⁻¹ the fit can be off by tens of cm⁻¹, and can hide a weak instability. A mode can be low because its atoms are heavy, so these shares needn't show which atom is held most loosely.", "A separate calculation of its harmonic spectrum, by frozen waves, found no imaginary mode at its own wavevectors.", "The remaining notes are on the crystal's structure and ground state.", "The crystal lies 37 meV per atom above another structure of this formula, a measured one (COD 7221202) in space group P-3m1."]}, "run_times": {"this_property": ["Drawing of randomly displaced supercells: 1 s on 4 vCPUs (Intel Xeon).", "r²SCAN+rVV10 single point, 52 runs: from 3 s (20 atoms, 16 k-points) to 36 s (30 atoms, 3×3×3 k-mesh) on 16 vCPUs, summing to 11 min.", "r²SCAN+rVV10 single point, 54 runs: from 15 s (20 atoms, 2×2×2 k-mesh) to 28 s (25 atoms, 2×2×2 k-mesh) on 4 vCPUs (Intel Xeon), summing to 19 min.", "r²SCAN DFPT permittivity and Born charges with their ground state (5 atoms, 147 k-points, 1,176-point k-mesh for the density and further k-points of its own for the field's response): 2.6 min on 4 vCPUs (Intel Xeon).", "phono3py and FourPhonon, phonon Boltzmann transport with three-phonon scattering and randomly sampled four-phonon processes, after a fit of force constants to given forces (5 atoms, 2,890 three-phonon q-points): 2.3 min on 16 vCPUs (Intel Xeon).", "Together these used 4.9 vCPU-hours."]}}